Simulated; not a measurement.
{"formula": "Sr2NiHfS5", "space_group": "Cmc2_1", "property": "band gap and magnetic moments under pressure", "method": {"name": "r²SCAN, from cells of slightly less and more volume with the shape and atoms relaxed, at 0 K", "program": "dft", "known_error": "In our tests of r²SCAN on nine mostly stiff crystals without moments, the gap's dE/d ln V was on average 1.0 eV from the measured one and its dE/dP 7 meV per GPa, though a soft crystal's error per GPa can be many times that, and those tests say nothing of a magnet's slopes."}, "notes": ["The slopes leave out spin–orbit coupling, which can change them.", "The remaining notes are on the crystal's structure and ground state.", "r²SCAN's large moments can open a gap in a chalcogenide or pnictide of Fe, Co or Ni that is really a metal, as FeSe is, though a real gap may also be over twice as wide.", "r²SCAN can choose the wrong magnetic order, or give one to a crystal that really has none."], "structure": {"cell": {"a": 3.927, "b": 16.965, "c": 12.14}, "sites": [["Sr", "4a", 0, 0.1196, 0], ["Sr", "4a", 0, 0.1135, 0.3606], ["Ni", "4a", 0, 0.437, 0.1149], ["Hf", "4a", 0, 0.2007, 0.6956], ["S", "4a", 0, 0.0498, 0.7004], ["S", "4a", 0, 0.295, 0.3355], ["S", "4a", 0, 0.3076, 0.0526], ["S", "4a", 0, 0.3469, 0.6821], ["S", "4a", 0, 0.4974, 0.95]], "relaxed_in": "r²SCAN", "starting_structure": "a calculated one from the Alexandria database"}, "values": {"gap_slope_with_pressure_meV_per_GPa": -70.2, "gap_slope_with_log_volume_eV": 3.51, "least_direct_gap_slope_with_log_volume_eV": 2.89, "log_moment_slope_with_log_volume": 0.32, "hydrostatic_bulk_modulus_GPa": 50.0}, "ground_state": {"method": "r²SCAN", "program": "dft", "energy_above_hull_meV_per_atom": 52, "band_gap_eV": 0.36, "band_gap_with_spin_orbit_eV": 0.36, "magnetic_order": "antiferromagnetic"}, "notes_on_the_results": {"notes": ["With 1% less and more volume (steps of 0.01 in ln V), and the shape and atoms relaxed, in the same magnetic order, the pressure changes by +0.51 and −0.49 GPa, which is a bulk modulus of 50.0 GPa. Each 1% of volume changes a by 0.19%, b by 0.37% and c by 0.44%.", "The r²SCAN gap changes by −35 meV when squeezed and by +35 meV when stretched, so dE/d ln V is 3.51 eV and dE/dP is −70.2 meV per GPa.", "The least direct gap changes by −29 meV when squeezed and by +29 meV when stretched, so its dE/d ln V is 2.89 eV and its dE/dP is −57.7 meV per GPa.", "The integral of the spin density's size, which is 0.21 μB per atom, changes by −0.33% when squeezed and by +0.31% when stretched, so d ln m/d ln V is 0.32."]}, "run_times": {"this_property": ["r²SCAN relaxation in a fixed cell, 7 runs (36 atoms, 60 k-points, spin-polarised): from 2.2 min (1 step) to 14 min (5 steps) on 16 vCPUs, summing to 47 min.", "r²SCAN single point with band energies, 3 runs (36 atoms, 60 k-points, bands at 22 k-points, spin-polarised): 2.2 to 3.5 min each on 16 vCPUs (Intel Xeon), summing to 8.2 min.", "Together these used 15 vCPU-hours."]}}